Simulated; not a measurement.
{"formula": "Sr6Au3P", "space_group": "P2_1/c", "property": "Bader charges", "method": {"name": "r²SCAN, with Bader's analysis of the density", "program": "our DFT code", "known_error": "In our tests on over 100 crystals, our DFT code's and VASP's mean charges of an element differed by 0.01 e in the median, and by about 0.3 e at most, in perchlorates, where our DFT code's match a calculation with all the electrons."}, "notes": ["Sites are numbered by element in the order of the structure's list, and are given only where an element's atoms differ by 0.05 e or more.", "A Bader charge is not an oxidation state: in a salt it's usually smaller, and in an alloy it also counts how the atoms share the space.", "Our own script averages the atoms' charges, and gives any maximum of the density on a bond between two like atoms of a non-metal or metalloid to those atoms.", "Electrons between the atoms, as in an electride, count as an atom's unless the density has a maximum there.", "The values leave out spin–orbit coupling."], "values": {"mean_charges_e": {"Sr": 1.3, "Au": -1.9, "P": -2.13}, "charges_of_unlike_sites_e": {"Au1": -1.98, "Au2": -1.86}, "mean_basin_volumes_Å3": {"Sr": 24.5, "Au": 54.5, "P": 44.0}}, "structure": {"cell": {"a": 7.603, "b": 8.293, "c": 13.391, "beta": 122.93}, "sites": [["Sr", "4e", 0.112, 0.1763, 0.4328], ["Sr", "4e", 0.2573, 0.6885, 0.4242], ["Sr", "4e", 0.4085, 0.0511, 0.2553], ["Au", "2a", 0, 0, 0], ["Au", "4e", 0.1879, 0.1065, 0.7357], ["P", "2d", 0.5, 0, 0.5]], "relaxed_in": "r²SCAN", "starting_structure": "a calculated one from the Alexandria database"}, "ground_state": {"method": "r²SCAN", "program": "our DFT code", "energy_above_hull_meV_per_atom": 76, "magnetic_order": "none"}, "run_times": {"this_property": ["Our DFT code, r²SCAN single point with Bader charges (20 atoms, 126 k-points): 31 s on 16 vCPUs (Intel Xeon)."]}}